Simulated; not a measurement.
{"formula": "Mn2ZnAl", "space_group": "P4/mmm", "property": "relaxed structure and formation energy", "method": {"name": "r²SCAN", "program": "our DFT code", "known_error": "On magnetic metals in our tests, it missed measured formation enthalpies by 0.08 eV per atom and volumes by 2% on average. Its competing phases and elements may have used any of our builds. Put on one zero, their energies agreed within 0.13 meV per atom in nine of ten, but about one magnetic run in fifty ended in another state."}, "notes": ["A learned potential took the relaxation's first steps, and DFT finished it. No distortion of lower symmetry was looked for, except any that an order of spins or orbitals brings, so the crystal may be unstable against one.", "The hull is built from a list of measured and predicted phases of these elements, in the same method. Most of those were relaxed by a learned potential and then loosely by DFT, which in a few left the potential's cell as it was.", "In our tests the cohesive energies of 22 transition metals missed by 0.4 eV per atom on average, and a compound carries its elements' errors in proportion.", "The states at the Fermi level are averaged over about 0.1 eV.", "The formation energy is relative to antiferromagnetic δ-Mn (lower in r²SCAN than its usual form), hcp Zn and fcc Al.", "Our list of phases has no other structure of this formula, so none was compared.", "r²SCAN can give a metal moments that are too large, or that the real one lacks, and can choose the wrong order.", "r²SCAN's large moments on Mn made several metals' volumes over 5% too large in our tests."], "caution": "Some of these results are doubtful; see the notes after them.", "values": {"formation_energy_eV_per_atom": -0.195, "energy_above_hull_meV_per_atom": 23, "cohesive_energy_eV_per_atom": 3.08, "band_gap_eV": 0.0, "states_at_fermi_level_per_eV_per_atom": 0.52, "unenhanced_sommerfeld_coefficient_mJ_per_K2_per_mol_of_atoms": 1.22, "density_g_per_cm3": 5.95, "volume_Å3_per_atom": 14.11, "magnetic_order": "antiferromagnetic", "kind_of_order_is_decided_in_this_method": true, "net_moment_μB_per_formula_unit": 0.0, "dimensions_of_bonding": 3, "is_polar": false, "nearest_neighbours_Å": {"Mn–Al": 2.68, "Mn–Zn": 2.68}, "neighbours": {"Mn": "4 Zn at 2.68 Å, 4 Al at 2.68 Å and 4 Mn at 2.79 Å [cuboctahedron]", "Zn": "8 Mn at 2.68 Å and 4 Al at 2.79 Å [cuboctahedron]", "Al": "8 Mn at 2.68 Å and 4 Zn at 2.79 Å [cuboctahedron]"}, "shortest_distances_of_other_pairs_Å": {"Zn–Zn": 3.62, "Al–Al": 3.62}, "lowest_mixture_of_other_formulas": [{"formula": "MnAl", "space_group": "P4/mmm", "share_of_atoms": 0.5, "formation_energy_eV_per_atom": -0.324, "structure_is_from": "the Materials Project"}, {"formula": "MnZn", "space_group": "Pm-3m", "share_of_atoms": 0.5, "formation_energy_eV_per_atom": -0.111, "structure_is_from": "the Materials Project"}], "energy_above_that_mixture_meV_per_atom": 23}, "structure": {"cell": {"a": 3.949, "c": 3.62}, "sites": [["Mn", "2e", 0, 0.5, 0.5], ["Zn", "1a", 0, 0, 0], ["Al", "1c", 0.5, 0.5, 0]], "relaxed_in": "r²SCAN", "before_relaxation": {"source": "a calculated one from the Alexandria database", "space_group": "P4/mmm", "cell": {"a": 3.85, "c": 3.603}, "sites": [["Mn", "2e", 0, 0.5, 0.5], ["Zn", "1a", 0, 0, 0], ["Al", "1c", 0.5, 0.5, 0]]}}, "repeats": [{"of": "relaxation and ground state", "report": ["VASP relaxed Mn₂ZnAl again in r²SCAN, from our DFT code's structure but with its own starting spins, with VASP's own PAW files and energies of the elements. Our DFT code's values are in brackets.", "It has space group P4/mmm, with a = 3.958 Å (3.949 Å), c = 3.608 Å (3.620 Å).", "Formation energy: −0.194 eV per atom (−0.195).", "Volume: 14.13 Å³ per atom (14.11).", "Gap: 0.00 eV (0.00).", "Net moment: 0.00 μB per formula unit (0.00).", "Largest site moment: 3.52 μB (3.51).", "Magnetism: antiferromagnetic, with no net moment. Spins are opposed in half of the Mn–Mn pairs at 2.80 Å and in all at 3.61 Å. The moments within atomic spheres, whose radii are about 0.4 of each atom's shortest bond and so grow with it, are Mn ±3.52 μB.", "This is the lowest state found from nine collinear starts. On the structure relaxed from parallel spins, rougher runs with fewer k-points give the states these energies in meV per Mn, by the share of Mn–Mn pairs that are opposed: this order (half at 2.72 Å, all at 3.70 Å and half at 3.85 Å), −12.0; parallel, 0; half at 2.72 Å, none at 3.70 Å and half at 3.85 Å, +37; none at 2.72 Å, all at 3.70 Å and none at 3.85 Å, +38; all at 2.72 Å, none at 3.70 Å and none at 3.85 Å, +93. With each relaxed and with the full k-points, this state lies 31 meV per Mn below parallel spins. The list leaves out further states, from +82 up.", "This order ends lower than in the list, after a relaxation that strains the crystal by up to 2.8%."], "run_times": {"this_calculation": ["The learned potential PET-OMat, finite-difference Hessian to precondition DFT's relaxation, 8 runs: from 7 s (4 atoms) to 14 s (8 atoms) on 4 vCPUs (AMD EPYC), summing to 91 s."]}}], "notes_on_the_results": {"notes": ["Against the structure on which the magnetic orders were first compared, the lowest one's relaxation strains the crystal by up to 2.6%."]}, "run_times": {"relaxation_and_ground_state": ["The learned potential PET-OMat, first guess at the structure, which DFT may not use (4 atoms): 9 s on 4 vCPUs (AMD EPYC).", "Our DFT code, r²SCAN single point, 13 runs (spin-polarised): from 7 s (4 atoms, 180 k-points) to 25 s (8 atoms, 810 k-points) on 4 vCPUs (Intel Xeon), summing to 3.4 min.", "Our DFT code, r²SCAN single point (16 atoms, 10×10×10 k-mesh, spin-polarised): 16 s on 16 vCPUs (AMD EPYC).", "Our DFT code, r²SCAN relaxation (4 atoms, 686 k-points, spin-polarised, 7 steps): 19 s on 4 vCPUs (Intel Xeon).", "Our DFT code, r²SCAN relaxation, 6 runs (spin-polarised): from 6 s (8 atoms, 360 k-points, 5 steps) to 13 s (4 atoms, 3,744 k-points, 6 steps) on 16 vCPUs (AMD EPYC), summing to 60 s.", "Our DFT code, r²SCAN single point with band energies (16 atoms, 10×10×10 k-mesh, bands at 94 k-points, spin-polarised): 50 s on 16 vCPUs (Intel Xeon).", "Together these used 49 vCPU-minutes."]}}